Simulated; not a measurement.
{"formula": "VPdB", "space_group": "Cmcm", "property": "optical response and colour of a metal", "method": {"name": "r²SCAN", "program": "dft", "known_error": "In our tests on 21 metals, its reflectance near 633 nm missed the measured one by 4 percentage points in the median, but by 19 to 28 in copper, TiN and AuAl₂, and in an earlier test by 38 in VN."}, "notes": ["The spectrum is that of independent particles, without local fields or spin–orbit coupling. The free electrons' damping isn't calculated, but taken as 0.1 eV. The transitions between bands are smeared by 0.1 eV, and their lifetimes, which would smooth peaks and dips, are left out.", "A reflectance is a flat surface's at normal incidence, and the colour is that of its mirror reflection in daylight. They and ε are means over polarisations. The film is free-standing and has that mean ε, and the sunlight is AM1.5G. The sphere is far smaller than the wavelength, and a value for a range is a mean over photon energy.", "The lowest plasmon is taken as the first energy at which ε₁ rises through zero with an ε₂ under 2, or under 5 if that zero is sharp. The strongest peak of energy loss can lie far higher. Over 8 eV ε₁ often grazes zero, so the plasmon can be many eV wide, and another zero could have counted. Its energy hasn't been tested against measurement."], "structure": {"cell": {"a": 3.069, "b": 14.609, "c": 2.956}, "sites": [["V", "4c", 0, 0.0796, 0.25], ["Pd", "4c", 0, 0.3116, 0.25], ["B", "4c", 0, 0.4693, 0.25]], "relaxed_in": "r²SCAN", "starting_structure": "a calculated one from the Alexandria database"}, "values": {"unscreened_plasma_energy_of_free_electrons_eV": 5.02, "least_unscreened_plasma_energy_over_polarisations_eV": 2.73, "polarisation_of_plasmon_and_onset": "along a", "lowest_plasmon_eV": 8.02, "interband_onset_eV": null, "reflectance_percent": {"450 nm": 57, "550 nm": 62, "633 nm": 63, "650 nm": 63}, "permittivity_at_633_nm": {"ε1": -3.5, "ε2": 29}, "interband_ε2": {"0.5 eV": 59, "0.75 eV": 35, "1 eV": 33, "1.25 eV": 33, "1.5 eV": 31, "2 eV": 28, "3 eV": 15, "5 eV": 7.8}, "plasmonic_quality_−ε1/ε2_at_633_nm": 0.12, "colour_CIELAB": {"L*": 83, "a*": 0, "b*": 4, "C*": 4}, "sunlight_absorbed_by_an_opaque_piece_percent": 37, "daylight_through_a_10_nm_film_percent": 17, "width_of_hyperbolic_range_eV": 0.0, "absorption_of_a_small_sphere_in_water_um2_per_um3": {"400 to 700 nm": 13, "700 to 1350 nm": 3.8}, "mean_interband_ε2_from_800_to_2500_nm": 36}, "ground_state": {"method": "r²SCAN", "program": "dft", "energy_above_hull_meV_per_atom": 74, "magnetic_order": "none"}, "notes_on_the_results": {"notes": ["The free electrons' plasma energy is 5.02 eV (5.9 along a, 2.7 along b and 5.8 along c). The plasmon is given for light polarised along a, where the crystal conducts best. With the transitions between bands, the lowest plasmon lies at 8.02 eV, where that polarisation's ε₁ rises through zero and ε₂, with the free electrons' part, is 3.7. With such a loss a zero counts only if its width is under a fifth of its energy, and this one's width is 1.27 eV.", "For light polarised along a, the ε₂ of the transitions between bands is already over 1 at 0.3 eV, the lowest energy that is looked at, so no onset is given. A clear window, in which it stays under 1 just above the plasmon, is looked for only where the plasmon lies under 5 eV.", "At 633 nm, by axis, ε is −9.1 + 26i along a, 4.7 + 37i along b and −6.1 + 25i along c. Depending on the polarisation, it reflects 65% along a, 61% along b and 62% along c, a contrast of 3 points by the unrounded values.", "The absorption of a small sphere of it in water has no strong, clear peak between 0.5 and 5 eV, but rises to 70 μm² per μm³ by 5 eV. The sphere's plasmon needs ε₁ near −3.5 and a small ε₂.", "From 0.50 eV to 2.12 eV, ε₁ is negative for one polarisation and positive for another, and that is the widest of several such stretches. But to count as hyperbolic it has to be larger in size than ε₂ in both, and no such range is 0.05 eV wide. Within that stretch it comes nearest at 0.80 eV, where ε is −42 + 44i along a, 26 + 27i along b and −42 + 42i along c."]}, "run_times": {"this_property": ["r²SCAN single point with independent-particle optics (6 atoms, 880 k-points, 440-point k-mesh for the optics, 79 bands, k·p interpolation between the k-points): 39 s on 4 vCPUs (AMD EPYC)."]}}